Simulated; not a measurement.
{"formula": "CsTcO4", "space_group": "I4_1/a", "property": "elastic stiffness", "method": {"name": "r²SCAN, from the stresses under small strains with the atoms relaxed, at 0 K", "program": "dft", "known_error": "In our tests of r²SCAN on semiconductors and insulators without moments, the bulk modulus was typically 6% from the measured one (167 crystals), and the shear modulus 4%, mostly too high (57)."}, "notes": ["The remaining notes are on the crystal's structure and ground state.", "The gap in r²SCAN is typically 20 to 30% too narrow, by our tests."], "caution": "Some of these results are doubtful; see the notes after them.", "structure": {"origin_choice": 2, "cell": {"a": 5.989, "c": 14.245}, "sites": [["Cs", "4a", 0, 0.25, 0.125], ["Tc", "4b", 0, 0.25, 0.625], ["O", "16f", 0.0787, 0.029, 0.694]], "relaxed_in": "r²SCAN", "starting_structure": "a calculated one from the Open Quantum Materials Database"}, "values": {"bulk_modulus_GPa": null, "shear_modulus_GPa": null, "young_modulus_GPa": null, "poisson_ratio": null, "elastically_stable": null, "elastic_constants_GPa": null, "density_g_per_cm3": 3.83}, "ground_state": {"method": "r²SCAN", "program": "dft", "energy_above_hull_meV_per_atom": 5, "magnetic_order": "none"}, "notes_on_the_results": {"notes": ["A strain of about 1% moves atoms by up to 0.57 Å, too far for the stresses to be taken as linear in it, so there are no reliable elastic constants. The crystal is very soft along that motion, or unstable. Atoms of the site O move furthest, one of them roughly along [2−1−1], under the strain ε₃ = +1%, ε₄ = +1.5%, ε₆ = +1.5% (x along a and y in the plane of a and b).", "A linear fit to the stresses all the same gives, in GPa, C₁₁ = 24.0, C₁₂ = 13.3, C₁₃ = 36.0, C₃₃ = 26.5, C₄₄ = 3.9, C₆₆ = 2.0, C₁₆ = −2.5 (atoms relaxed under strains of about 1%, x along a and y in the plane of a and b). By those the crystal would be mechanically unstable, but such a fit can't show that it is. These numbers may be far off, and don't count as results.", "The remaining notes are on the crystal's structure and ground state.", "The crystal lies 5 meV per atom above another structure of this formula, one from the Materials Project in space group Pnma."]}, "run_times": {"this_property": ["r²SCAN relaxation in a fixed cell for the elastic constants, 4 runs (12 atoms, 75 k-points): from 11 s (5 steps) to 27 s (11 steps) on 16 vCPUs (AMD EPYC), summing to 67 s."]}}